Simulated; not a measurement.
{"formula": "Mg4InGa", "space_group": "C2/m", "property": "plasma frequency and Fermi velocity", "method": {"name": "r²SCAN", "program": "The DFT code and BoltzTraP2 26.3.1", "known_error": "In our tests on 28 metals, its plasma frequencies missed the measured ones by 13% in the median and were mostly too high, most of all in the magnets Fe and FeSn, at 1.7 and 2.6 times the measured."}, "notes": ["BoltzTraP2 interpolated the bands from 10537 irreducible k-points. The sums over the Fermi surface are at 300 K, without spin–orbit coupling. The plasma frequency is Drude's, unscreened. All electrons are taken to have one mean free path λ, which isn't calculated. Correlations that make electrons heavier are left out."], "values": {"plasma_frequency_eV": 7.54, "rms_fermi_velocity_1e5_m_per_s": 12.2, "resistivity_times_mean_free_path_1e-16_ohm_m2": 11.2, "lowest_plasma_frequency_eV": 7.14, "highest_plasma_frequency_eV": 7.86, "resistivity_times_mean_free_path_along_best_axis_1e-16_ohm_m2": 10.6, "resistivity_times_mean_free_path_along_worst_axis_1e-16_ohm_m2": 12.5}, "structure": {"cell": {"a": 10.219, "b": 3.192, "c": 8.613, "beta": 115.22}, "sites": [["Mg", "4i", 0.3337, 0, 0.1805], ["Mg", "4i", 0.3429, 0, 0.6584], ["In", "2a", 0, 0, 0], ["Ga", "2c", 0, 0, 0.5]], "relaxed_in": "r²SCAN", "starting_structure": "a calculated one from the Alexandria database"}, "ground_state": {"method": "r²SCAN", "program": "dft", "energy_above_hull_meV_per_atom": 58, "magnetic_order": "none"}, "notes_on_the_results": {"notes": ["The plasma frequency is 7.86 eV along b, 7.59 at 9° from the normal to the ab plane and 7.14 at 9° from a, with a root mean square of 7.54. On their own k-mesh, these sums have 0.31 states per eV and atom at the Fermi level.", "The resistivity times λ is 10.6 × 10⁻¹⁶ Ω m² at 5° from c, 10.8 along b and 12.5 at 5° from the normal to the bc plane, with a harmonic mean of 11.2."]}, "run_times": {"this_property": ["r²SCAN single point with band energies (6 atoms, 384 k-points, bands at 168 k-points): 17 s on 4 vCPUs (Intel Xeon).", "r²SCAN single point with band energies, 12 runs (6 atoms, 384 k-points): from 5 s (bands at 429 k-points) to 34 s (bands at 2,634 k-points) on 16 vCPUs, summing to 3.0 min.", "BoltzTraP2, band interpolation and Boltzmann transport, 3 runs (6 atoms, 5 bands): from 10 s (429 irreducible k-points) to 18 s (1,171 irreducible k-points) on 4 vCPUs (AMD EPYC), summing to 44 s.", "BoltzTraP2, band interpolation and Boltzmann transport, 2 runs (6 atoms, 5 bands): 35 s (3,596 irreducible k-points) and 5.0 min (10,537 irreducible k-points) on 32 vCPUs (AMD EPYC).", "Together these used 3.9 vCPU-hours."]}}